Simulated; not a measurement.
{"formula": "Sr3GaAlSn2", "space_group": "Imm2", "property": "Mössbauer parameters", "of": {"nucleus": "119Sn"}, "method": {"name": "r²SCAN", "program": "dft", "known_error": "In our tests its isomer shifts missed 27 measured ones by 0.12 mm/s on average, and its splittings were typically a quarter off, and too large for tin(II)."}, "notes": ["The parameters are for atoms at rest. The splitting has the sign of eQVzz, for the excited nucleus's tabulated quadrupole moment Q of −132 mb (Stone, IAEA, INDC(NDS)-0833, 2021). A site's number counts its element's sites in the structure's order.", "The isomer shift is against CaSnO₃ or SnO₂, from the density at the nucleus by a straight line that is fitted to measured shifts. How well it ranks similar crystals hasn't been tested.", "Spin–orbit coupling is left out, which can move the gradients at and beside Sn. In our tests it moved some heavy elements' by next to nothing, and Bi's in Bi₂Se₃ by over half."], "values": {"sites": {"Sn1": {"isomer_shift_mm_per_s": 1.86, "quadrupole_splitting_mm_per_s": 0.84, "Vzz_1e21_V_per_m2": -9.34, "asymmetry": 0.74, "Vzz_axis": "along b"}, "Sn2": {"isomer_shift_mm_per_s": 1.83, "quadrupole_splitting_mm_per_s": 0.44, "Vzz_1e21_V_per_m2": -5.23, "asymmetry": 0.38, "Vzz_axis": "along b"}}, "mean_isomer_shift_mm_per_s": 1.84}, "structure": {"cell": {"a": 4.475, "b": 4.963, "c": 19.788}, "sites": [["Sr", "2a", 0, 0, 0], ["Sr", "2a", 0, 0, 0.3632], ["Sr", "2b", 0, 0.5, 0.6788], ["Ga", "2b", 0, 0.5, 0.1185], ["Al", "2b", 0, 0.5, 0.2426], ["Sn", "2a", 0, 0, 0.5401], ["Sn", "2a", 0, 0, 0.8207]], "relaxed_in": "r²SCAN", "starting_structure": "a calculated one from the Open Quantum Materials Database"}, "ground_state": {"method": "r²SCAN", "program": "dft", "energy_above_hull_meV_per_atom": 0, "magnetic_order": "none"}, "notes_on_the_results": {"notes": ["By Löwdin's projections, Sn1's valence shell holds 1.26 s and 3.05 p electrons, of which the p orbital along the axis of Vzz holds 1.15 electrons, and the two across it 0.95 each on average; Sn2's valence shell holds 1.26 s and 3.16 p electrons, of which the p orbital along the axis of Vzz holds 1.16 electrons, and the two across it 1.00 each on average. These counts move charge from anions to cations, so they compare only between sites with like neighbours, and to about 0.03 electron. So small an imbalance says little about the gradient. In a few test crystals an s electron was worth about +3.6 mm/s of shift, and a p electron −0.4."]}, "run_times": {"this_property": ["r²SCAN single point with electric field gradients, 2 runs (7 atoms): 17 s (1,125 k-points) and 31 s (1,728 k-points) on 16 vCPUs (Intel Xeon).", "r²SCAN single point (7 atoms, 480 k-points): 23 s on 4 vCPUs (AMD EPYC).", "Together these used 14 vCPU-minutes."]}}